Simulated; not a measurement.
{"formula": "LaCuS2", "space_group": "P2_1/c", "property": "point defect", "of": {"defect": "Cl on S's site", "site": ["S", "4e", 0.4156, 0.1173, 0.725]}, "method": {"name": "HSE06 supercell at one k-point, with the atoms held where r²SCAN left them after a search in PBEsol, and corrected for its size", "program": "VASP 6.6.1, with our DFT code for the band gap and the permittivities, and pydefect 0.10.1 for the correction", "known_error": "Twenty donors' levels were 0.13 eV from measured ones on average, but the eight deeper than 0.1 eV were 0.3 off and the worst 1.2."}, "notes": ["Charges from +1 to −1 were calculated, in a supercell of 48 atoms whose images lie 9.9 Å apart. There, at one mean-value k-point, away from Γ, VASP relaxed eleven defect structures with PBEsol, and then, with r²SCAN, the best at each charge that the defect held. A relaxation stops, often at its first step in the second functional, once it is predicted to gain under 4 meV more in the first or 8 meV in the second, and that gain is counted. One that runs out of steps may have up to 50 meV left. The size correction (after Kumagai and Oba) uses a static permittivity of 16.2 to 20.0 by axis. Of two sites it is on the one that is lowest at a charge of +1, by 0.03 eV in PBEsol. Its other charges were started only there, and on another site its levels may differ.", "Only the nearest neighbours are listed, so longer bonds may be left out.", "A shallow level's depth isn't the hybrid's own, since the model takes its mass and permittivity from the study in r²SCAN.", "The remaining notes are on the crystal's structure and ground state.", "A real form can lie above another if it is made at high pressure or temperature. DFT can also misrank two forms, as r²SCAN puts rutile above anatase, and hcp Co above bcc.", "r²SCAN puts Cu's and Ag's filled d levels too high, so such a compound's gap is typically 0.6 to 1.1 eV too narrow, and can close."], "caution": "Some of these results are doubtful; see the notes after them.", "values": {"host_band_gap_eV": 2.19, "stable_charges": [1, 0], "transition_levels": [{"charges": "+1/0", "above_valence_band_eV": 2.17, "below_conduction_band_eV": 0.02, "kind": "shallow donor"}]}, "structure": {"cell": {"a": 6.618, "b": 7.311, "c": 6.929, "beta": 98.05}, "sites": [["La", "4e", 0.1898, 0.0534, 0.301], ["Cu", "4e", 0.4258, 0.6608, 0.4496], ["S", "4e", 0.092, 0.7261, 0.4984], ["S", "4e", 0.4156, 0.1173, 0.725]], "relaxed_in": "r²SCAN", "starting_structure": "a measured one from the Crystallography Open Database"}, "ground_state": {"method": "r²SCAN", "program": "our DFT code", "energy_above_hull_meV_per_atom": 12, "magnetic_order": "none"}, "notes_on_the_results": {"notes": ["VASP then ran HSE06 on three of the defect's structures and on the perfect cell, with the atoms held. Those are the states that were stable in r²SCAN or might become so, and the hybrid hasn't tested any other charge. The valence-band top is the perfect cell's highest level, moved by r²SCAN's step from its k-point to the true top, and the gap of 2.2 eV is HSE06's by our DFT code.", "As the Fermi level rises through the gap, the defect's charge goes from +1 to 0. (+1/0) is shallow: no deeper state of its electron was found, and a hydrogen-like model with a calculated band mass of 0.6 free-electron masses binds it by roughly 0.024 eV. No negative state was found to be stable in the gap (though the crossing (+1/−1) lies only 0.01 eV inside the conduction band).", "Counting from the valence-band top, the study from r²SCAN's energies, in the same gap, has (+1/−1) at 2.09 eV.", "At a charge of +1, it has 1 Cu at 2.52 Å and 3 La at 2.95 to 3.10 Å, where S had 3 Cu at 2.36 to 2.56 Å and 3 La at 2.92 to 3.14 Å (of which 2 Cu are now 3.18 to 3.81 Å away), and one Cu atom has moved 1.3 Å away from the defect's site.", "Much of the conduction-band bottom lies on La, whose 4f levels r²SCAN misplaces, so the defect's levels are less sure than usual.", "The remaining notes are on the crystal's structure and ground state.", "The crystal lies 12 meV per atom above another structure of this formula, one from our own calculations in space group Pnma."]}, "run_times": {"this_property": ["Our DFT code, r²SCAN single point (16 atoms, 36 k-points): 17 s on 4 vCPUs (AMD EPYC).", "Our DFT code, HSE06 single point (16 atoms, 36 k-points): 2.6 min on 16 vCPUs (AMD EPYC).", "Our DFT code, r²SCAN single point with band energies (16 atoms, 60 k-points, bands at 4 k-points): 18 s on 4 vCPUs (AMD EPYC).", "Our DFT code, r²SCAN DFPT Γ-point phonons, permittivity and Born charges with their ground state (16 atoms, 48 k-points, 5×5×5 k-mesh for the density and further k-points of its own for the field's response): 2.1 min on 16 vCPUs (AMD EPYC).", "pydefect, finite-size charge corrections, 12 runs: 2 to 3 s each on 4 vCPUs, summing to 27 s.", "Its runs, timed or not, include those on the perfect crystal, and the semilocal search for the defect's structures."]}}